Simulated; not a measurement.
{"formula": "FeSbS", "space_group": "P2_1/c", "property": "quasiparticle band gap", "method": {"name": "G₀W₀ from r²SCAN with the DFT code's correction for the incomplete basis, without phonons or spin–orbit coupling, but for the values that name the coupling", "program": "The DFT code, with the basis correction from", "known_error": "In our tests on 9 compounds of Fe, Co or Ni, G₀W₀ from r²SCAN with the basis correction and the self-energy's diagonal alone missed 9 measured band gaps by 0.3 eV on average (by 35% in the median) and by 0.4 at worst, and was too wide in 8 and too narrow in 1. Spin–orbit coupling was included in 7 of those tests."}, "notes": ["If the gap lies between d levels of Fe, it is among the least sure in GW, and can change by over 0.5 eV with the functional that GW starts from.", "For the gap with spin–orbit coupling, each band edge is moved as the coupling moves it in r²SCAN.", "Coordinates of k are in the reciprocal axes of the conventional cell."], "caution": "Some of these results are doubtful; see the notes after them.", "values": {"band_gap_eV": 0.91, "gap_type": "indirect, but nearly direct", "valence_top_at": "zone-boundary point k = (0.5, 0, 0)", "conduction_bottom_at": "zone-boundary point k = (0.5, 0.5, −0.5)", "least_direct_gap_eV": 0.95, "least_direct_gap_at": "zone-boundary point k = (0.5, 0, 0)", "numerical_error_eV": 0.25, "quasiparticle_weight_at_valence_top": 0.68, "quasiparticle_weight_at_conduction_bottom": 0.69, "gap_between_the_same_states_in_r²SCAN_eV": 0.91, "gap_between_the_same_states_with_bare_exchange_eV": 8.6, "band_gap_with_spin_orbit_eV": 0.89, "least_direct_gap_with_spin_orbit_eV": 0.94}, "structure": {"cell": {"a": 6.018, "b": 5.908, "c": 5.996, "beta": 112.19}, "sites": [["Fe", "4e", 0.1986, 0.0169, 0.1972], ["Sb", "4e", 0.3527, 0.6319, 0.1305], ["S", "4e", 0.1415, 0.137, 0.8288]], "relaxed_in": "r²SCAN", "starting_structure": "a measured one from the Crystallography Open Database"}, "ground_state": {"method": "r²SCAN", "program": "dft", "energy_above_hull_meV_per_atom": 114, "band_gap_eV": 0.84, "band_gap_with_spin_orbit_eV": 0.84, "magnetic_order": "none"}, "notes_on_the_results": {"notes": ["Other k-points, in another valley or along a flat band, lie so near an edge in energy that whether the gap is direct is too close to tell. Taken at face value, the valence band is about as high at a point near k = (0.1, 0.33, 0.27) as at the zone-boundary point k = (0.5, 0, 0), and the conduction band is 0.02 eV higher at Γ than at the zone-boundary point k = (0.5, 0.5, −0.5).", "In r²SCAN the valence-band top is at a point near k = (0.49, 0, −0.34), where G₀W₀'s band is too near its own top to tell which is higher.", "In r²SCAN the conduction-band bottom is at Γ, where G₀W₀'s band is too near its own bottom to tell which is lower.", "In r²SCAN, G₀W₀'s two edge states lie 0.06 eV farther apart than r²SCAN's own band edges.", "On 64 k-points, with the screening and the empty bands cut off at 100 eV, G₀W₀'s gap is an unconverged 1.13 eV between the final edge states. Extrapolating the mesh, from 32 and 64 points, changes that by 0.00 eV. The DFT code's own correction for the incomplete basis, taken from two further runs on that finer mesh, one without it and one with it and with the program's own choice of bands and screening cutoff, changes it by −0.22 eV. The numerical error is about ±0.25 eV, mostly from the basis. The basis's share of that error isn't measured for this crystal, but is taken as 40% of the correction, and at least 0.25 eV.", "The compact d levels of Fe converge very slowly with the basis in GW, so where they form a band edge, the gap rests on the DFT code's correction for that basis, and may be off by a few tenths of an eV.", "Spin–orbit coupling changes r²SCAN's gap by under 0.02 eV.", "As is usual, this G₀W₀ takes only the self-energy's diagonal, and linearises the quasiparticle equation. The weights Z are from the runs without the basis correction.", "The DFT code gives the quasiparticle levels and their correction for the basis, and our own scripts extrapolate them in k-points and interpolate them onto a denser mesh of k-points."]}, "run_times": {"this_property": ["G₀W₀@r²SCAN quasiparticle energies with their ground state, 2 runs (12 atoms, 522 bands, 100 eV screening cutoff): 22 s (32 k-points) and 60 s (64 k-points) on 16 vCPUs (AMD EPYC).", "r²SCAN single point with band energies, 2 runs (12 atoms, 120 k-points): 14 s (bands at 3 k-points) and 17 s (bands at 20 k-points) on 4 vCPUs (AMD EPYC).", "G₀W₀@r²SCAN quasiparticle energies without the basis correction, with their ground state (12 atoms, 64 k-points, 522 bands, 100 eV screening cutoff): 50 s on 16 vCPUs (Intel Xeon).", "G₀W₀@r²SCAN quasiparticle energies with the basis correction, with their ground state (12 atoms, 64 k-points, 357 bands, 100 eV screening cutoff): 39 s on 16 vCPUs (Intel Xeon).", "r²SCAN+SOC single point with band energies (12 atoms, 72 k-points, with a search for the band edges over many further k-points): 18 s on 16 vCPUs (AMD EPYC).", "Together these used 52 vCPU-minutes."]}}